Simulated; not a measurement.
{"film": "amorphous In–Ga–Zn oxide (In:Ga:Zn = 1:3:2)", "defect": "none", "method": "Plane-wave PAW DFT in VASP 6.6.1, with the potentials In_d, Ga_d_GW, Zn, O and H, at 450 eV, in a periodic amorphous cell of about 72 metal atoms, made self-consistent at the one k-point (¼, ¼, ¼). Each run begins with a rough one in PBEsol, which in a charged cell gives a BRMIX warning, as it starts from neutral atoms. Every run is a single point at a structure that r²SCAN relaxed in our DFT code, in a cell that a learned potential had quenched. The O K edge is the absorption of X-rays by one O's 1s electron, in the dipole approximation, as the mean of three polarisations. The cell is made self-consistent, without spin, with a whole 1s electron or half of one taken from that O and from the cell, in the meta-GGA r²SCAN or LAK. With that density held, the empty levels are found at four special k-points. A line's energy is its level, plus the cost in total energy of the whole hole in the same functional, plus one constant for each method, which puts crystalline ZnO's highest peak at 537.6 eV, the median of seven published spectra, which span 1.1 eV. Lines are Gaussians, 1 eV wide at half height, and there are no vibrations or excitations of a second electron. Everything is for 528 to 548 eV. The edge is where the cross-section first reaches 0.25 Mb, the mean energy is weighted by it, and a peak is a maximum that stands out by 3% of the highest. An initial-state shift is the depth of r²SCAN's 1s level with no hole, less the mean in the perfect cell. The O were drawn at random. In, Ga and Zn count as bonded to O within 2.65, 2.35 and 2.5 Å, and to H within 2.45, 2.2 and 2.25, and H to O within 1.3.", "film's_making": "The film is modelled by 8 cubic, periodic and stoichiometric cells of 168 atoms, with no surface and no hydrogen of their own. A learned potential cooled each from a melt, at 10 K/ps from 1,900 to 700 K, at no pressure. r²SCAN relaxed the cells to zero pressure, though a cube keeps a shear stress of about 1 GPa, and aged them: it put a vacancy (neutral, and +2) or a proton at each O, or a hydride beside each metal atom, relaxed, undid that and relaxed again, and kept any form that was over 0.04 eV lower with no O–O or metal–metal bond. A wider search can still find lower ones. A sputtered or ALD film isn't made so, and its structure may differ.", "known_errors": "At three sites in r²SCAN with a whole hole, a 3×3×3 mesh in place of the four k-points changed the cross-section by 1% on average, and moved the edge and peaks by at most 0.1 eV, though a faint peak can come or go. No larger cell was tried, and no second code has repeated a spectrum.", "lab_check": "Six measured peaks of crystalline β-Ga₂O₃, In₂O₃ and Mg(OH)₂ were compared with our nearest ones. On the scale that we had fixed beforehand, from the highest peaks of ZnO and MgO, r²SCAN's with a whole hole were 1.0 eV off on average, or 30% of the peaks' spacing, which misses our bar of 15%. That matched different peaks of MgO, so after seeing the spectra we set the scale here on ZnO alone. On it the miss is 0.5 eV (15%) with a whole hole in either functional, which is no fresh test. Half a hole does as well on the oxides, but gives no separate first peak in the hydroxide. The heights weren't checked, and we found no measured spectrum of a film like these or of a defect.", "series": "O K edges: perfect cells of amorphous In–Ga–Zn oxide (In:Ga:Zn = 1:3:2)", "cell": {"name": "cell 8", "atoms": "In12 Ga36 Zn24 O96", "side_Å": 12.84, "film's_density_g/cm³": 5.48}, "atoms": [{"O": "atom 158", "neighbours_(and_how_many_O_each_metal_has)": "Ga at 1.83 Å (4 O), Ga at 1.86 Å (4 O), Zn at 1.99 Å (4 O)", "initial-state_shift_in_r²SCAN_eV": 0.07, "cross-section_in_Mb_at_every_0.5_eV_from_528_eV": {"r²SCAN, whole hole": "0.00 0.00 0.00 0.00 0.00 0.00 0.00 0.01 0.06 0.20 0.43 0.65 0.92 1.14 1.12 0.96 0.85 0.89 0.94 0.94 0.84 0.70 0.60 0.61 0.57 0.49 0.48 0.46 0.42 0.37 0.34 0.35 0.41 0.47 0.46 0.40 0.36 0.35 0.37 0.40 0.38"}, "peaks_in_eV_(and_Mb)": {"r²SCAN, whole hole": "534.7 (1.16), 537.3 (0.95), 544.6 (0.47)", "r²SCAN, half a hole": "534.9 (1.05), 537.4 (1.09), 544.4 (0.56)", "LAK, whole hole": "534.6 (1.12), 537.3 (0.89), 544.6 (0.47)"}, "edge_eV": {"r²SCAN, whole hole": 532.61, "r²SCAN, half a hole": 532.8, "LAK, whole hole": 532.51}, "mean_energy_eV": {"r²SCAN, whole hole": 538.88, "r²SCAN, half a hole": 539.31, "LAK, whole hole": 538.83}}, {"O": "atom 151", "neighbours_(and_how_many_O_each_metal_has)": "Ga at 1.85 Å (4 O), Zn at 1.88 Å (4 O), Ga at 1.92 Å (4 O)", "initial-state_shift_in_r²SCAN_eV": 0.2, "cross-section_in_Mb_at_every_0.5_eV_from_528_eV": {"r²SCAN, whole hole": "0.00 0.00 0.00 0.00 0.00 0.00 0.00 0.02 0.06 0.14 0.26 0.44 0.78 1.22 1.44 1.28 1.08 0.87 0.73 0.84 0.94 0.90 0.77 0.63 0.51 0.43 0.40 0.39 0.35 0.32 0.32 0.34 0.36 0.36 0.39 0.37 0.35 0.34 0.33 0.34 0.35"}, "peaks_in_eV_(and_Mb)": {"r²SCAN, whole hole": "535.0 (1.44), 538.0 (0.94), 545.0 (0.39)", "r²SCAN, half a hole": "535.8 (1.24), 538.8 (1.12), 544.6 (0.46)", "LAK, whole hole": "534.9 (1.43), 537.9 (0.87), 545.1 (0.38)"}, "edge_eV": {"r²SCAN, whole hole": 532.95, "r²SCAN, half a hole": 533.22, "LAK, whole hole": 532.83}, "mean_energy_eV": {"r²SCAN, whole hole": 538.7, "r²SCAN, half a hole": 539.15, "LAK, whole hole": 538.63}}, {"O": "atom 154", "neighbours_(and_how_many_O_each_metal_has)": "Ga at 1.78 Å (4 O), In at 2.04 Å (5 O), In at 2.13 Å (5 O)", "initial-state_shift_in_r²SCAN_eV": -0.54, "cross-section_in_Mb_at_every_0.5_eV_from_528_eV": {"r²SCAN, whole hole": "0.00 0.00 0.00 0.00 0.00 0.01 0.03 0.10 0.26 0.46 0.66 0.82 0.79 0.68 0.69 0.75 0.76 0.69 0.65 0.82 1.06 0.98 0.73 0.58 0.52 0.50 0.49 0.50 0.50 0.49 0.44 0.41 0.43 0.43 0.43 0.40 0.35 0.31 0.29 0.29 0.29"}, "peaks_in_eV_(and_Mb)": {"r²SCAN, whole hole": "533.7 (0.84), 535.8 (0.77), 538.1 (1.07)", "r²SCAN, half a hole": "534.4 (0.79), 538.2 (1.22)", "LAK, whole hole": "533.6 (0.80), 535.7 (0.78), 538.0 (1.00)"}, "edge_eV": {"r²SCAN, whole hole": 531.97, "r²SCAN, half a hole": 531.97, "LAK, whole hole": 531.91}, "mean_energy_eV": {"r²SCAN, whole hole": 538.81, "r²SCAN, half a hole": 539.19, "LAK, whole hole": 538.76}}, {"O": "atom 134", "neighbours_(and_how_many_O_each_metal_has)": "Ga at 1.83 Å (4 O), Ga at 1.83 Å (4 O), Zn at 1.92 Å (4 O)", "initial-state_shift_in_r²SCAN_eV": -0.03, "cross-section_in_Mb_at_every_0.5_eV_from_528_eV": {"r²SCAN, whole hole": "0.00 0.00 0.00 0.00 0.00 0.00 0.00 0.01 0.04 0.11 0.24 0.46 0.66 0.80 0.92 1.01 1.14 1.30 1.42 1.34 1.16 0.92 0.72 0.59 0.51 0.44 0.40 0.37 0.30 0.24 0.23 0.24 0.26 0.32 0.38 0.38 0.36 0.33 0.31 0.28 0.30"}, "peaks_in_eV_(and_Mb)": {"r²SCAN, whole hole": "537.0 (1.42), 545.2 (0.38)", "r²SCAN, half a hole": "537.6 (1.64), 544.9 (0.46)", "LAK, whole hole": "536.8 (1.39), 545.2 (0.38)"}, "edge_eV": {"r²SCAN, whole hole": 533.02, "r²SCAN, half a hole": 533.12, "LAK, whole hole": 532.96}, "mean_energy_eV": {"r²SCAN, whole hole": 538.65, "r²SCAN, half a hole": 539.2, "LAK, whole hole": 538.6}}, {"O": "atom 99", "neighbours_(and_how_many_O_each_metal_has)": "Zn at 1.94 Å (4 O), Zn at 2.01 Å (4 O), Zn at 2.06 Å (4 O), In at 2.17 Å (6 O)", "initial-state_shift_in_r²SCAN_eV": -0.13, "cross-section_in_Mb_at_every_0.5_eV_from_528_eV": {"r²SCAN, whole hole": "0.00 0.00 0.00 0.00 0.00 0.00 0.02 0.07 0.20 0.44 0.75 1.05 1.10 0.92 0.86 0.86 0.75 0.65 0.69 0.82 0.91 0.88 0.78 0.67 0.59 0.52 0.44 0.38 0.36 0.35 0.35 0.32 0.28 0.29 0.30 0.31 0.32 0.32 0.33 0.35 0.38"}, "peaks_in_eV_(and_Mb)": {"r²SCAN, whole hole": "533.8 (1.13), 538.1 (0.91)", "r²SCAN, half a hole": "533.7 (1.00), 535.2 (1.05), 538.6 (1.13)", "LAK, whole hole": "533.7 (1.09), 538.1 (0.90)"}, "edge_eV": {"r²SCAN, whole hole": 532.13, "r²SCAN, half a hole": 532.02, "LAK, whole hole": 532.03}, "mean_energy_eV": {"r²SCAN, whole hole": 538.37, "r²SCAN, half a hole": 538.64, "LAK, whole hole": 538.34}}, {"O": "atom 153", "neighbours_(and_how_many_O_each_metal_has)": "Ga at 1.86 Å (4 O), Zn at 2.03 Å (4 O), Zn at 2.11 Å (4 O), In at 2.27 Å (6 O)", "initial-state_shift_in_r²SCAN_eV": 0.34, "cross-section_in_Mb_at_every_0.5_eV_from_528_eV": {"r²SCAN, whole hole": "0.00 0.00 0.00 0.00 0.00 0.00 0.00 0.02 0.08 0.18 0.35 0.66 1.13 1.52 1.54 1.31 1.10 0.94 0.77 0.63 0.58 0.58 0.58 0.56 0.52 0.49 0.46 0.39 0.35 0.34 0.35 0.36 0.35 0.34 0.36 0.39 0.38 0.36 0.35 0.32 0.31"}, "peaks_in_eV_(and_Mb)": {"r²SCAN, whole hole": "534.7 (1.57), 545.6 (0.39)", "r²SCAN, half a hole": "535.9 (1.48)", "LAK, whole hole": "534.6 (1.60), 545.5 (0.38)"}, "edge_eV": {"r²SCAN, whole hole": 532.75, "r²SCAN, half a hole": 532.76, "LAK, whole hole": 532.71}, "mean_energy_eV": {"r²SCAN, whole hole": 538.45, "r²SCAN, half a hole": 538.79, "LAK, whole hole": 538.4}}, {"O": "atom 108", "neighbours_(and_how_many_O_each_metal_has)": "Ga at 1.89 Å (5 O), Zn at 1.99 Å (4 O), Zn at 1.99 Å (4 O), Zn at 2.00 Å (4 O)", "initial-state_shift_in_r²SCAN_eV": -0.17, "cross-section_in_Mb_at_every_0.5_eV_from_528_eV": {"r²SCAN, whole hole": "0.00 0.00 0.00 0.00 0.00 0.00 0.01 0.04 0.10 0.21 0.36 0.51 0.65 0.78 0.87 0.91 0.93 0.93 0.92 0.94 1.04 1.25 1.23 0.97 0.77 0.65 0.52 0.46 0.42 0.37 0.30 0.28 0.28 0.27 0.29 0.31 0.33 0.34 0.33 0.33 0.36"}, "peaks_in_eV_(and_Mb)": {"r²SCAN, whole hole": "538.7 (1.29)", "r²SCAN, half a hole": "537.1 (1.03), 539.3 (1.53)", "LAK, whole hole": "535.8 (0.95), 538.7 (1.24)"}, "edge_eV": {"r²SCAN, whole hole": 532.64, "r²SCAN, half a hole": 532.51, "LAK, whole hole": 532.56}, "mean_energy_eV": {"r²SCAN, whole hole": 538.86, "r²SCAN, half a hole": 539.33, "LAK, whole hole": 538.82}}, {"O": "atom 119", "neighbours_(and_how_many_O_each_metal_has)": "Ga at 1.80 Å (4 O), Zn at 1.94 Å (4 O), Zn at 1.98 Å (4 O)", "initial-state_shift_in_r²SCAN_eV": -0.26, "cross-section_in_Mb_at_every_0.5_eV_from_528_eV": {"r²SCAN, whole hole": "0.00 0.00 0.00 0.00 0.00 0.00 0.03 0.09 0.21 0.36 0.51 0.69 0.78 0.87 1.03 1.08 1.03 1.01 0.97 0.94 0.91 0.80 0.70 0.60 0.44 0.32 0.28 0.31 0.35 0.36 0.36 0.37 0.34 0.32 0.34 0.34 0.33 0.31 0.34 0.36 0.35"}, "peaks_in_eV_(and_Mb)": {"r²SCAN, whole hole": "535.4 (1.09), 543.4 (0.37)", "r²SCAN, half a hole": "537.9 (1.25), 543.1 (0.47)", "LAK, whole hole": "535.3 (1.07), 542.2 (0.35)"}, "edge_eV": {"r²SCAN, whole hole": 532.14, "r²SCAN, half a hole": 532.26, "LAK, whole hole": 532.04}, "mean_energy_eV": {"r²SCAN, whole hole": 538.46, "r²SCAN, half a hole": 538.86, "LAK, whole hole": 538.37}}], "mean_spectrum_of_those_atoms": {"cross-section_in_Mb_at_every_0.5_eV_from_528_eV": {"r²SCAN, whole hole": "0.00 0.00 0.00 0.00 0.00 0.00 0.01 0.05 0.13 0.26 0.45 0.66 0.85 0.99 1.06 1.02 0.96 0.91 0.89 0.91 0.93 0.88 0.76 0.65 0.55 0.48 0.43 0.41 0.38 0.35 0.34 0.33 0.34 0.35 0.37 0.36 0.35 0.33 0.33 0.33 0.34", "r²SCAN, half a hole": "0.00 0.00 0.00 0.00 0.00 0.01 0.03 0.07 0.15 0.25 0.38 0.53 0.67 0.82 0.95 1.00 1.02 1.03 1.05 1.08 1.10 1.10 1.07 0.96 0.81 0.69 0.61 0.56 0.50 0.45 0.43 0.42 0.42 0.44 0.44 0.42 0.39 0.38 0.38 0.38 0.38", "LAK, whole hole": "0.00 0.00 0.00 0.00 0.00 0.00 0.02 0.06 0.15 0.29 0.47 0.68 0.86 1.00 1.04 0.99 0.92 0.87 0.84 0.86 0.88 0.82 0.73 0.63 0.53 0.47 0.42 0.39 0.37 0.35 0.33 0.32 0.33 0.35 0.36 0.36 0.34 0.32 0.32 0.33 0.33"}, "peaks_in_eV_(and_Mb)": {"r²SCAN, whole hole": "535.0 (1.06), 537.9 (0.93), 545.1 (0.37)", "r²SCAN, half a hole": "538.2 (1.10)", "LAK, whole hole": "534.9 (1.04), 537.9 (0.88), 545.1 (0.36)"}, "edge_eV": {"r²SCAN, whole hole": 532.46, "r²SCAN, half a hole": 532.5, "LAK, whole hole": 532.38}, "mean_energy_eV": {"r²SCAN, whole hole": 538.65, "r²SCAN, half a hole": 539.06, "LAK, whole hole": 538.6}}, "run_times": ["r²SCAN ground state, with core levels and field gradients, in VASP (168 atoms): 898 s on 16 vCPUs (Intel Xeon).", "r²SCAN single point with a core hole, and its absorption at that density, in VASP, 8 runs (168 atoms): 1,716 to 2,935 s each on 16 vCPUs (AMD EPYC, Intel Xeon).", "r²SCAN single point with half a core hole, and its absorption at that density, in VASP, 8 runs (168 atoms): 1,345 to 2,484 s each on 16 vCPUs (AMD EPYC, Intel Xeon).", "LAK single point with a core hole, and its absorption at that density, in VASP, 8 runs (168 atoms): 2,170 to 3,436 s each on 16 vCPUs (AMD EPYC, Intel Xeon).", "LAK ground state, with core levels and field gradients, in VASP (168 atoms): 727 s on 16 vCPUs (Intel Xeon)."]}